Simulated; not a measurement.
{"formula": "RbLaO2", "space_group": "P6_3/mmc", "property": "spin–orbit splittings at the band edges", "method": {"name": "r²SCAN with spin–orbit coupling", "program": "dft", "known_error": "In our tests on 11 semiconductors with no atom heavier than tellurium, r²SCAN's split-off energies were typically 5% under the measured ones (in Carrier and Wei, arXiv:cond-mat/0403409), while its gaps are usually too narrow, and its spin splittings have had only one test against measurement (Sakano et al., arXiv:1205.3005)."}, "notes": ["The bands, and so the gap, were made self-consistent with spin–orbit coupling, with no atom moved.", "The crystal has an inversion, which with time reversal keeps every level twofold, so no band's spins are split.", "The remaining notes are on the crystal's structure and ground state.", "The gap in r²SCAN is typically 20 to 30% too narrow, by our tests."], "values": {"r²SCAN_gap_without_the_coupling_eV": 4.02, "r²SCAN_gap_with_the_coupling_eV": 4.01, "valence_top_at": "K", "conduction_bottom_at": "M", "valence_spin_splitting_meV": 0, "valence_spin_splitting_coefficient_α_eV_Å": 0, "conduction_spin_splitting_meV": 0, "conduction_spin_splitting_coefficient_α_eV_Å": 0}, "structure": {"cell": {"a": 3.732, "c": 13.098}, "sites": [["Rb", "2c", "1/3", "2/3", 0.25], ["La", "2a", 0, 0, 0], ["O", "4f", "1/3", "2/3", 0.5913]], "relaxed_in": "r²SCAN", "starting_structure": "a calculated one from the Alexandria database"}, "ground_state": {"method": "r²SCAN", "program": "dft", "energy_above_hull_meV_per_atom": 0, "magnetic_order": "none"}, "notes_on_the_results": {"notes": ["Without the coupling, neither edge is a threefold level that lies clear of the other bands, so no split-off energy is given."]}, "run_times": {"this_property": ["r²SCAN+SOC single point with band energies (8 atoms, 72 k-points, with a search for the band edges over many further k-points): 7 s on 16 vCPUs (Intel Xeon)."]}}